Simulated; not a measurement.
{"formula": "Ni6GeS2", "space_group": "I4mm", "property": "magnetic moments under pressure", "method": {"name": "r²SCAN, from cells of slightly less and more volume with the shape and atoms relaxed, at 0 K", "program": "dft", "known_error": "In our tests of r²SCAN on three strongly magnetic metals, the net moment's fall with pressure was within 12% of the measured one in two of them, but three times too small in YFe₂, and in 29 crystals whose d ln m/d ln V was 1 or more, another meta-GGA found no magnetic order in half, and typically differed by a factor of two in the rest."}, "caution": "Some of these results are doubtful; see the notes after them.", "values": {"log_moment_slope_with_log_volume": null, "hydrostatic_bulk_modulus_GPa": null}, "structure": {"cell": {"a": 3.517, "c": 17.839}, "sites": [["Ni", "2a", 0, 0, 0], ["Ni", "2a", 0, 0, 0.2916], ["Ni", "4b", 0, 0.5, 0.1002], ["Ni", "4b", 0, 0.5, 0.3988], ["Ge", "2a", 0, 0, 0.4981], ["S", "2a", 0, 0, 0.173], ["S", "2a", 0, 0, 0.8186]], "relaxed_in": "r²SCAN", "starting_structure": "a guess, made by putting other elements into a structure that a learned potential had relaxed, and scaling its cell"}, "ground_state": {"method": "r²SCAN", "program": "dft", "energy_above_hull_meV_per_atom": 42, "magnetic_order": "ferrimagnetic", "kind_of_order_is_decided_in_this_method": false}, "notes_on_the_results": {"notes": ["The moments end in another state, even with no strain, so the numbers that follow may be far off, and don't count as results. With 2% less and more volume (steps of 0.02 in ln V), and the shape and atoms relaxed, in the same magnetic order, the pressure changes by +2.89 and −2.60 GPa, which is a bulk modulus of 137 GPa. Each 1% of volume changes a by 0.37% and c by 0.26%. The integral of the spin density's size, which is 0.05 μB per atom, changes by −20.16% when squeezed and by +22.08% when stretched, so d ln m/d ln V is 10.56. The net moment changes by −0.052 and +0.071 μB per formula unit.", "Its elastic constants didn't settle whether the structure is mechanically stable, and these results are for it with its symmetry kept.", "The remaining notes are on the crystal's structure and ground state.", "The magnetic order is undecided, since the lowest states are too close to rank with confidence. DFT often gives a metal weak moments that the real one lacks, so this one's may not be real."]}, "run_times": {"this_property": ["r²SCAN relaxation in a fixed cell, 13 runs (18 atoms, 392 k-points, spin-polarised): from 3.5 min (4 steps) to 18 min (22 steps) on 16 vCPUs (AMD EPYC), summing to 2.1 h."]}}